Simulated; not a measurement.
{"formula": "C15H15F3N2O2S", "space_group": "P-1", "property": "orbital make-up of the electronic states", "method": {"name": "r²SCAN+rVV10, with Löwdin's projections of the states", "program": "our DFT code", "known_error": "In our tests on 61 crystals, our DFT code and VASP agreed within 0.05 eV on a centre and 1 point on a share nine times in ten, but another choice of orbitals often changes a share by 10 to 60% of itself, and typically moves a centre by 0.1 eV, or by 0.3 for an early metal's d and 0.7 for a metal's p."}, "notes": ["Our DFT code projects the states on free atoms' orbitals, made orthogonal by Löwdin's method, and our own script averages over energy, so counts and shares are approximate.", "A shell's centre is the mean energy of the middle 80% of its filled states, over all its element's atoms, and its marks are the means around their 10% and 90% points. Its count includes its share of the bonds, so a formally empty shell has one too.", "Energies are from the valence-band top, and states are counted down to −12 eV. A shell may have gaps between its marks, so its centre is a mean and needn't be a level. Weight in a distant band can pull a mark far out, and the centre too.", "The shares of the highest filled and the lowest empty state are means over any states that are degenerate with them. Those within 0.3 eV can differ, since a flatter band nearby can outweigh that state.", "The rest of the states lies in shells that aren't named, such as most elements' outer s, or in no orbital, as between the atoms.", "The remaining notes are on the crystal's structure and ground state.", "In a crystal of molecules, the gap in r²SCAN+rVV10 was typically 35 to 45% narrower than by G₀W₀ in our tests."], "caution": "Some of these results are doubtful; see the notes after them.", "structure": {"cell": {"a": 7.19, "b": 9.17, "c": 12.319, "alpha": 73.96, "beta": 88.47, "gamma": 69.01}, "sites": [["C", "2i", 0.0044, 0.3922, 0.1432], ["C", "2i", 0.005, 0.2182, 0.6768], ["C", "2i", 0.1158, 0.4886, 0.1632], ["C", "2i", 0.1185, 0.6978, 0.2421], ["C", "2i", 0.1311, 0.2265, 0.1335], ["C", "2i", 0.147, 0.13, 0.3498], ["C", "2i", 0.1821, 0.8023, 0.9134], ["C", "2i", 0.197, 0.5656, 0.8573], ["C", "2i", 0.2201, 0.1031, 0.2484], ["C", "2i", 0.2291, 0.0142, 0.4527], ["C", "2i", 0.3458, 0.412, 0.8423], ["C", "2i", 0.3773, 0.9578, 0.2514], ["C", "2i", 0.3852, 0.8702, 0.4543], ["C", "2i", 0.4599, 0.8417, 0.3536], ["C", "2i", 0.4651, 0.7401, 0.5636], ["H", "2i", 0.0172, 0.3077, 0.5999], ["H", "2i", 0.0265, 0.243, 0.349], ["H", "2i", 0.0662, 0.8565, 0.3469], ["H", "2i", 0.0873, 0.0763, 0.0386], ["H", "2i", 0.1544, 0.139, 0.7162], ["H", "2i", 0.1312, 0.7841, 0.1634], ["H", "2i", 0.1726, 0.0361, 0.5314], ["H", "2i", 0.2559, 0.2346, 0.0825], ["H", "2i", 0.2686, 0.6171, 0.2793], ["H", "2i", 0.2989, 0.3092, 0.8765], ["H", "2i", 0.3612, 0.4254, 0.752], ["H", "2i", 0.4316, 0.6423, 0.8702], ["H", "2i", 0.4355, 0.9359, 0.1729], ["H", "2i", 0.4169, 0.2703, 0.644], ["H", "2i", 0.4911, 0.3865, 0.8827], ["O", "2i", 0.0157, 0.6009, 0.2148], ["O", "2i", 0.289, 0.4645, 0.1397], ["N", "2i", 0.0116, 0.1671, 0.0746], ["N", "2i", 0.2811, 0.6727, 0.8736], ["S", "2i", 0.3057, 0.9101, 0.9484], ["F", "2i", 0.3379, 0.3463, 0.4339], ["F", "2i", 0.3734, 0.6294, 0.5816], ["F", "2i", 0.4365, 0.799, 0.6534]], "relaxed_in": "r²SCAN+rVV10", "starting_structure": "a measured one from the Crystallography Open Database"}, "values": {"filled_shells": {"C 2p": {"electrons_per_atom": 2.6, "centre_eV": -5.35, "lower_mark_eV": -9.7, "upper_mark_eV": -1.8}, "H 1s": {"electrons_per_atom": 0.7, "centre_eV": -5.77, "lower_mark_eV": -10.3, "upper_mark_eV": -3.0}, "O 2p": {"electrons_per_atom": 4.5, "centre_eV": -4.18, "lower_mark_eV": -8.5, "upper_mark_eV": -1.5}, "N 2p": {"electrons_per_atom": 3.6, "centre_eV": -5.92, "lower_mark_eV": -10.5, "upper_mark_eV": -0.7}, "S 3p": {"electrons_per_atom": 4.4, "centre_eV": -1.22, "lower_mark_eV": -4.9, "upper_mark_eV": -0.1}, "F 2p": {"electrons_per_atom": 5.1, "centre_eV": -6.35, "lower_mark_eV": -9.8, "upper_mark_eV": -4.6}}, "shares_within_0.3_eV_of_the_valence_band_top_percent": {"S 3p": 55, "C 2p": 23, "N 2p": 14, "O 2p": 4, "H 1s": 2, "the rest": 2}, "shares_within_0.3_eV_of_the_conduction_band_bottom_percent": {"C 2p": 67, "O 2p": 10, "S 3p": 8, "N 2p": 6, "H 1s": 3, "F 2p": 1, "the rest": 5}, "shares_of_the_highest_filled_state_percent": {"C 2p": 41, "S 3p": 30, "N 2p": 18, "O 2p": 6, "H 1s": 3, "the rest": 2}, "shares_of_the_lowest_empty_state_percent": {"C 2p": 66, "O 2p": 10, "S 3p": 7, "N 2p": 6, "H 1s": 4, "F 2p": 1, "the rest": 6}}, "ground_state": {"method": "r²SCAN+rVV10", "program": "our DFT code", "energy_above_hull_meV_per_atom": 235, "magnetic_order": "none"}, "notes_on_the_results": {"notes": ["What a shell has below the lowest energy that is counted, as in the 2s bands of N, O and F, is left out, so its count can be short. That limit may run through a band here, so the marks and centres of H 1s and N 2p may depend on it."]}, "run_times": {"this_property": ["Our DFT code, r²SCAN+rVV10 single point with density of states (76 atoms, 36 k-points, 315-point k-mesh for the density of states): 2.8 min on 16 vCPUs (AMD EPYC)."]}}